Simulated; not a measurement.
{"formula": "Ba3SrO4", "space_group": "Pm-3m", "property": "band gap under pressure", "method": {"name": "r²SCAN, from cells of slightly less and more volume with the shape and atoms relaxed, at 0 K", "program": "dft", "known_error": "In our tests of r²SCAN on nine mostly stiff crystals without moments, the gap's dE/d ln V was on average 1.0 eV from the measured one and its dE/dP 7 meV per GPa, though a soft crystal's error per GPa can be many times that."}, "notes": ["The remaining notes are on the crystal's structure and ground state.", "The gap in r²SCAN is typically 20 to 30% too narrow, by our tests."], "caution": "The crystal's structure or ground state is in some doubt; see the notes after the results.", "structure": {"cell": {"a": 5.462}, "sites": [["Ba", "3c", 0, 0.5, 0.5], ["Sr", "1a", 0, 0, 0], ["O", "1b", 0.5, 0.5, 0.5], ["O", "3d", 0.5, 0, 0]], "relaxed_in": "r²SCAN", "starting_structure": "a calculated one from the Materials Project"}, "values": {"gap_slope_with_pressure_meV_per_GPa": -39.8, "gap_slope_with_log_volume_eV": 3.15, "least_direct_gap_slope_with_log_volume_eV": 3.15, "hydrostatic_bulk_modulus_GPa": 79.1}, "ground_state": {"method": "r²SCAN", "program": "dft", "energy_above_hull_meV_per_atom": 36, "band_gap_eV": 2.51, "magnetic_order": "none"}, "notes_on_the_results": {"notes": ["With 2% less and more volume (steps of 0.02 in ln V), and the shape and atoms relaxed, the pressure changes by +1.65 and −1.51 GPa, which is a bulk modulus of 79.1 GPa.", "The r²SCAN gap changes by −65 meV when squeezed and by +60 meV when stretched, so dE/d ln V is 3.15 eV and dE/dP is −39.8 meV per GPa.", "The gap stays direct, so the least direct gap has nearly the same slope.", "The remaining notes are on the crystal's structure and ground state.", "Another structure of this formula, one from Alexandria in space group Cmmm, lies 13 meV per atom below the crystal."]}, "run_times": {"this_property": ["r²SCAN relaxation in a fixed cell, 3 runs (8 atoms, 256 k-points, 1 step): 8 to 10 s each on 4 vCPUs (AMD EPYC), summing to 26 s.", "r²SCAN single point with band energies, 3 runs (8 atoms, 54 k-points, bands at 18 k-points): 7 to 8 s each on 4 vCPUs (AMD EPYC), summing to 22 s.", "Together these used 3.2 vCPU-minutes."]}}